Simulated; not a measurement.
{"formula": "HfCuAl", "space_group": "P-6m2", "property": "plasma frequency and Fermi velocity", "method": {"name": "r²SCAN", "program": "The DFT code and BoltzTraP2 26.3.1", "known_error": "In our tests on 28 metals, its plasma frequencies missed the measured ones by 13% in the median and were mostly too high, most of all in the magnets Fe and FeSn, at 1.7 and 2.6 times the measured."}, "notes": ["BoltzTraP2 interpolated the bands from 416 irreducible k-points. The sums over the Fermi surface are at 300 K, without spin–orbit coupling. The plasma frequency is Drude's, unscreened. All electrons are taken to have one mean free path λ, which isn't calculated. Correlations that make electrons heavier are left out."], "values": {"plasma_frequency_eV": 4.21, "rms_fermi_velocity_1e5_m_per_s": 4.91, "resistivity_times_mean_free_path_1e-16_ohm_m2": 14.0, "lowest_plasma_frequency_eV": 4.03, "highest_plasma_frequency_eV": 4.55, "resistivity_times_mean_free_path_along_best_axis_1e-16_ohm_m2": 11.7, "resistivity_times_mean_free_path_along_worst_axis_1e-16_ohm_m2": 15.6}, "structure": {"cell": {"a": 4.239, "c": 6.279}, "sites": [["Hf", "1a", 0, 0, 0], ["Hf", "1b", 0, 0, 0.5], ["Cu", "2h", "1/3", "2/3", 0.2435], ["Al", "2i", "2/3", "1/3", 0.2523]], "relaxed_in": "r²SCAN", "starting_structure": "a calculated one from the Alexandria database"}, "ground_state": {"method": "r²SCAN", "program": "dft", "energy_above_hull_meV_per_atom": 58, "magnetic_order": "none"}, "notes_on_the_results": {"notes": ["The plasma frequency is 4.03 eV in the ab plane and 4.55 along c, with a root mean square of 4.21. On their own k-mesh, these sums have 0.46 states per eV and atom at the Fermi level.", "The resistivity times λ is 15.6 × 10⁻¹⁶ Ω m² in the ab plane and 11.7 along c, with a harmonic mean of 14.0.", "The remaining notes are on the crystal's structure and ground state.", "The crystal lies 58 meV per atom above another structure of this formula, one from Alexandria in space group P-62m."]}, "run_times": {"this_property": ["r²SCAN single point with band energies, 4 runs (6 atoms, 567 k-points): from 19 s (bands at 80 k-points) to 55 s (bands at 320 k-points) on 4 vCPUs (Intel Xeon), summing to 2.6 min.", "r²SCAN single point with band energies (6 atoms, 567 k-points, bands at 416 k-points): 17 s on 16 vCPUs (Intel Xeon).", "BoltzTraP2, band interpolation and Boltzmann transport, 3 runs (6 atoms): from 6 s (5 bands, 80 irreducible k-points) to 6 s (5 bands, 416 irreducible k-points) on 4 vCPUs (Intel Xeon), summing to 18 s.", "Together these used 16 vCPU-minutes."]}}